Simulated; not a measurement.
{"formula": "IrBr2Cl2", "space_group": "P2/m", "property": "electric field gradients and quadrupole couplings", "method": {"name": "r²SCAN+rVV10", "program": "dft", "known_error": "These runs use the DFT code's usual PAW data, as the ground state did."}, "notes": ["The gradients are for atoms at rest. Vzz is the tensor's principal value of largest size. A coupling is the size of eQVzz/h, for the isotope's tabulated quadrupole moment Q (Stone, IAEA, INDC(NDS)-0833, 2021). A site's number counts its element's sites in the structure's order.", "Spin–orbit coupling is left out, which can move the gradients at and beside Ir. In our tests it moved some heavy elements' by next to nothing, and Bi's in Bi₂Se₃ by over half.", "The gradient at Ir depends on how its open d shell is filled, which spin–orbit coupling, left out here, can change. In our tests on four salts of Fe with nearly degenerate d orbitals, the splittings were mostly 1.6 to 3 times too large.", "The remaining notes are on the crystal's structure and ground state.", "Without a U, r²SCAN+rVV10 can turn an insulating oxide or halide with moments into a metal.", "r²SCAN+rVV10 can give a metal moments that are too large, or that the real one lacks, and can choose the wrong order."], "caution": "Some of these results are doubtful; see the notes after them.", "values": {"sites": {"Ir": {"Vzz_1e21_V_per_m2": -12.2, "asymmetry": 0.08, "Vzz_axis": "along its bonds to Br and Cl", "isotope": "191Ir", "quadrupole_coupling_size_MHz": 241, "highest_NQR_line_MHz": 120}, "Br1": {"Vzz_1e21_V_per_m2": 32.9, "asymmetry": 1.0, "isotope": "79Br", "quadrupole_coupling_size_MHz": 246, "highest_NQR_line_MHz": 142}, "Br2": {"Vzz_1e21_V_per_m2": -49.3, "asymmetry": 0.28, "isotope": "79Br", "quadrupole_coupling_size_MHz": 368, "highest_NQR_line_MHz": 186}, "Cl1": {"Vzz_1e21_V_per_m2": 19.8, "asymmetry": 0.16, "isotope": "35Cl", "quadrupole_coupling_size_MHz": 39.0, "highest_NQR_line_MHz": 19.6}, "Cl2": {"Vzz_1e21_V_per_m2": -22.7, "asymmetry": 0.41, "isotope": "35Cl", "quadrupole_coupling_size_MHz": 44.8, "highest_NQR_line_MHz": 23.0}}}, "structure": {"cell": {"a": 5.762, "b": 3.557, "c": 11.917, "beta": 92.77}, "sites": [["Ir", "2m", 0.0186, 0, 0.2577], ["Br", "2m", 0.2612, 0, 0.9015], ["Br", "2n", 0.1959, 0.5, 0.6498], ["Cl", "2m", 0.2944, 0, 0.403], ["Cl", "2n", 0.2222, 0.5, 0.173]], "relaxed_in": "r²SCAN+rVV10", "starting_structure": "a calculated one from the Alexandria database"}, "ground_state": {"method": "r²SCAN+rVV10", "program": "dft", "energy_above_hull_meV_per_atom": 55, "magnetic_order": "antiferromagnetic"}, "notes_on_the_results": {"notes": ["Among the atoms of Ir, Vzz lies along 2 different directions.", "By Löwdin's projections in the DFT code, Ir's d orbitals hold 7.58 electrons, and dxy + dx²−y² − (dxz + dyz)/2 − dz² is +0.08, with z along the axis of Vzz. These counts move charge from anions to cations, so they compare only between sites with like neighbours, and to about 0.03 electron. A positive imbalance makes Vzz more positive, but uneven p orbitals, which aren't counted, often outweigh it.", "The gradient at Ir is less sure than the known error says.", "At Br1, Br2, Cl1 and Cl2, a coarser mesh of k-points may change the gradient by up to a quarter, or by 0.04 × 10²¹ V/m² where it is small.", "The gradients are those of the magnetic state, whose order, uneven filling of the orbitals or slight distortion can give a site a gradient or an asymmetry that the structure's symmetry forbids. Where it makes a site's atoms differ, the largest is given. Vzz runs from −49.3 to −47.8 at Br2. An NQR line leaves out the hyperfine field of that order, which would split it.", "Where the asymmetry is near 1, Vzz's sign and axis say little.", "The remaining notes are on the crystal's structure and ground state.", "The crystal's relaxation moved far from the starting structure.", "The crystal's relaxation began in space group P-1 with 10 atoms in the primitive cell, and ended within 0.03 Å of the higher symmetry of space group P2/m.", "In its magnetic order, a distortion shifts atoms by up to 0.02 Å, which is averaged out in the structure that is given."]}, "run_times": {"this_property": ["r²SCAN+rVV10 single point with electric field gradients (40 atoms, 108 k-points, spin-polarised): 94 s on 16 vCPUs (Intel Xeon).", "r²SCAN+rVV10 single point with electric field gradients on a coarser k-mesh as a check (40 atoms, 63 k-points, spin-polarised): 80 s on 16 vCPUs (Intel Xeon).", "r²SCAN+rVV10 single point (40 atoms, 108 k-points, spin-polarised): 4.0 min on 16 vCPUs (Intel Xeon).", "Together these used 1.8 vCPU-hours."]}}